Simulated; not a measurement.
{"fragment": "CH2CH2OH", "formula": "C2H5O", "covered_by": "(EtCp)*, 3 in the cell, or 1.9 a nm²", "abbreviations": {"EtCp": "ethylcyclopentadienyl, C7H9"}, "face": "Ru(0001)", "about": "Part of a network of reactions for the thermal atomic layer deposition of Ru on itself. The slab was cut from the crystal at rev-vdW-DF2's lattice (a = 2.711, c = 4.276 Å), and is 6.4 Å thick, with its lowest 50% of atoms held. In rev-vdW-DF2's tests of this slab with Cl, CO and an adatom, a finer k-mesh than the energies' moved an energy of adsorption by up to 0.01 eV (0.5%), a wider cell (where the site was the same) by 0.01 eV (0.6%), and more held layers by 0.07 eV (3.3%), where the percentages are of those energies' mean size.", "method": "Plane-wave PAW DFT in our DFT code. rev-vdW-DF2 made the structures and vibrations, from starts that learned potentials proposed, and r²SCAN+rVV10, optB88-vdW and RPBE are single points on those structures. optB88-vdW is close kin to rev-vdW-DF2, so their agreement shows little. RPBE has no dispersion, so it binds large fragments too weakly, to the slab and to each other. A star marks what is adsorbed. Energies are electronic, with no zero-point energy unless they say so. PET-MAD ran with D3 dispersion. The slab is Ru100, with its lowest 50 atoms held, in a cell of 1.59 nm² by 25 Å, with a dipole correction. Its k-mesh is 2×2 shifted for structures and 3×3 shifted for energies, which are extrapolated from a Gaussian smearing of 0.2 eV. Each energy had a search for lower electronic states. rev-vdW-DF2's also tested for a magnet, and the other methods have spin only where it found one. In a bond or a structure the slab's atoms are marked (s) and the layer's (l), and z is from the slab's highest atom under the layer alone. Atoms count as bonded within 1.22 times the sum of their covalent radii plus 0.1 Å, and hollows of different stacking aren't told apart. Wavenumbers are with the slab held still, so by the reduced mass the stretch of a bond to one of its atoms is too low, by up to about half where that atom is much the lighter. The layer is held still too, so the stretch of a heavy atom's bond to one of its light atoms can be several times too low. The layer's copies are spectators, and whatever the equation names is added to them. Every structure has that same count, which stay whole on the slab but are arranged anew, and its energy is taken against the layer alone, as its own search arranged it, which needn't be the lowest way. What is added can squeeze the spectators into the rest of a small cell, which can cost more than on a wide face at this coverage. Only a metal atom that is added, bare or in a complex, may bond to spectators, and not if one of its ligands is their like. Any other bond to one counts as another species, and so as another step. Whether such a layer would form, or last at a process's temperature, isn't tested here.", "the_layer_alone_in_rev-vdW-DF2": {"copies_by_their_bonds": {"C to 1 Ru (×4); C to 2 Ru": 2, "C to 1 Ru (×5)": 1}}, "known_errors": ["Against 9 binding energies of H, O and small molecules on Ru, Rh and Ir, derived from measurements, the mean absolute error was 0.33 eV (29% of the mean size) in rev-vdW-DF2, 0.49 (43%) in r²SCAN+rVV10, 0.33 (29%) in optB88-vdW and 0.29 (25%) in RPBE. In rev-vdW-DF2, all of them were too strong. RPBE's error is mostly that of NH₃ and two alkanes, which it binds too weakly or not at all. In rev-vdW-DF2, 7 differences between them of over 0.2 eV (0.61 on average) were 25% off, and 100% had the right sign. So rev-vdW-DF2 missed our pass mark (0.2 eV and 25%, with differences under 50% off and 85% right in sign). Trends between faces are barely tested. No measured case had a halogen, a precursor or a large ligand, or was on Mo or a compound.", "That check is of clean faces. Among spectators only two values were checked, water's binding among O on Ru and CO's barrier to burning among O on Rh (with 0.44 of a layer, against the measured 0.5), and the mean absolute error was 0.18 eV (20% of the mean size) in rev-vdW-DF2, 0.33 (37%) in r²SCAN+rVV10, 0.18 (21%) in optB88-vdW and 0.27 (30%) in RPBE. These are too few for a pass.", "A lower arrangement may exist. A fragment that is no step's reactant has seldom had such a start.", "Of 161 random states and tops on covered faces, a search twice as long from another seed found one lower by over 0.1 eV for 29 (18%), by 1.12 eV at most, and only a higher one for 25. It found one for 1 of the 2 that had none.", "In 14 random cases with no spin in the narrower cells, VASP's r²SCAN+rVV10 gave the saddles' heights over their two ends within 0.008 eV of this program's on average (1.0% of their mean size), and 0.04 eV at worst."], "search": "The learned potential PET-MAD relaxed 73 starts, and then 32 changes to the lowest. Some were set aside, as a spectator broke up (7 starts); it broke up (4 starts); it bonded to a spectator (3 starts). Another learned potential relaxed the lowest again. DFT relaxed 4 of the proposed structures.", "reaction": "2 CH4(g) + H2O(g) → CH2CH2OH* + 2.5 H2(g)", "its_energy_eV": {"covered": {"rev-vdW-DF2": 1.41, "r²SCAN+rVV10": 1.43, "optB88-vdW": 1.4, "RPBE": 2.85, "range": "1.45 eV, 82% of their mean size (0.03 eV without RPBE)", "signs": "agree"}, "clean": {"rev-vdW-DF2": 1.19, "r²SCAN+rVV10": 1.17, "optB88-vdW": 1.22, "RPBE": 2.5}}, "rise_from_the_clean_face_eV": {"rev-vdW-DF2": 0.22, "r²SCAN+rVV10": 0.26, "optB88-vdW": 0.18, "RPBE": 0.34, "range": "0.16 eV, 64% of their mean size (0.08 eV without RPBE)", "signs": "agree"}, "in_rev-vdW-DF2": {"bonded": "C to 2 Ru; H to 1 Ru; O to 1 Ru", "bonded_on_the_clean_face": "C to 2 Ru; H to 1 Ru; O to 1 Ru", "bonds_to_the_slab_Å": {"C1–Ru(s)": [2.17, 2.49], "H3–Ru(s)": [1.99], "O7–Ru(s)": [2.27]}, "own_bonds_Å": {"C1–H2": 1.11, "C1–H3": 1.15, "C1–C4": 1.52, "C4–H5": 1.11, "C4–H6": 1.1, "C4–O7": 1.46, "O7–H8": 0.98}, "bader_charge_e": -0.33, "bader_charges_e": {"C1": -0.23, "H2": 0.0, "H3": -0.05, "C4": 0.45, "H5": 0.0, "H6": 0.01, "O7": -1.05, "H8": 0.55}, "work_function_eV": {"the_layer_alone": 3.76, "with_it": 3.55}, "wavenumbers_cm-1": "103 118 135 210 243 364 419 484 629 858 922 973 1064 1135 1214 1242 1333 1368 1429 2405 2882 2903 2960 3429", "to_the_nearest_spectators_Å": ["H6–H(l) 2.21", "H3–H(l) 2.25", "O7–H(l) 2.69"], "structure_Å": "C1 0.00 0.00 1.81; H2 0.28 -0.94 2.32; H3 -1.15 -0.07 1.82; C4 0.33 1.16 2.73; H5 -0.17 1.07 3.71; H6 1.42 1.22 2.89; O7 -0.14 2.42 2.15; H8 0.59 3.08 2.18; Ru(s) -1.57 0.08 -0.13; Ru(s) 1.06 0.08 -0.09; Ru(s) -0.21 2.45 -0.12; H(l) 3.47 0.49 2.52; H(l) -2.50 -1.71 2.55; H(l) -2.16 4.18 2.25"}, "notes": ["Some of the clean face's values are from a cell of another width."], "run_times": ["a search for a fragment's layers with the learned potential PET-MAD (244 atoms): 4,527 s on 16 vCPUs (AMD EPYC).", "anneals by molecular dynamics, and relaxations with a learned potential, and not DFT (148 atoms): 138 s on one shared H100.", "relaxations with a learned potential, and not DFT, 2 runs (148 to 156 atoms): 2 to 3 s each on one shared H100.", "rev-vdW-DF2 relaxation of a slab in our DFT code, 8 runs (148 to 156 atoms): 364 to 1,196 s each on 16 vCPUs (AMD EPYC, Intel Xeon).", "rev-vdW-DF2 single point on a slab in our DFT code, with a search for lower electronic states, 4 runs (148 to 156 atoms): 71 to 2,241 s each on 16 vCPUs (AMD EPYC, Intel Xeon).", "a search for a fragment's poses with the learned potential PET-MAD (108 atoms): 520 s on 16 vCPUs (Intel Xeon).", "a search for a fragment's poses among spectators with the learned potential PET-MAD (156 atoms): 846 s on 16 vCPUs (Intel Xeon).", "r²SCAN+rVV10 single point on a slab in our DFT code, with a search for lower electronic states, 2 runs (148 to 156 atoms): 371 to 479 s each on 16 vCPUs (AMD EPYC).", "optB88-vdW single point on a slab in our DFT code, with a search for lower electronic states, 2 runs (148 to 156 atoms): 160 to 179 s each on 16 vCPUs (AMD EPYC).", "RPBE single point on a slab in our DFT code, with a search for lower electronic states, 2 runs (148 to 156 atoms): 97 to 122 s each on 16 vCPUs (AMD EPYC).", "rev-vdW-DF2 force constants of an adsorbate by finite differences in our DFT code, 2 runs (156 atoms): 1,436 to 1,918 s each on 16 vCPUs (Intel Xeon)."]}